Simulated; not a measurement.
{"material": "amorphous Si₅₉Al₃₃Li₈ oxide", "nominal_atomic_percent": {"Al": 12.15, "Li": 2.95, "O": 63.17, "Si": 21.73}, "how_its_cells_were_made": "The learned potential PET-MAD-S 1.6 cooled 6 melts of about 101 atoms (starting temperature 4200 to 4500 K) at 120 K/ps, with its pressure corrected to DFT's, to 45% of their starting temperature, and then to 300 K in a few ps. VASP, in r²SCAN+rVV10 without spin, then relaxed each glass's atoms and volume at 0 K. Springs kept the hot anions from pairing. So fast a quench leaves more disorder than a real glass has, and the composition may really crystallise or unmix.", "cell": "Number 4 of 6. One cell's values scatter about the glass's.", "atoms_in_the_cell": {"Al": 13, "Li": 3, "O": 65, "Si": 22}, "structure": {"method": "A learned potential's quench, last relaxed in r²SCAN+rVV10 by our DFT code.", "cubic_cell_side_angstrom": 11.02, "positions_angstrom": {"Al": [[4.54, 3.57, 3.82], [1.55, 5.76, 8.76], [7.97, 2.33, 1.92], [4.74, 8.93, 4.05], [7.41, 10.76, 10.74], [2.11, 9.06, 3.71], [9.92, 1.39, 0.53], [8.08, 5.2, 3.32], [3.24, 10.96, 5.89], [10.27, 9.84, 4.8], [8.38, 0.33, 6.71], [5.54, 8.46, 0.99], [10.73, 4.05, 2.24]], "Li": [[5.59, 0.15, 2.1], [1.33, 6.35, 1.0], [6.35, 4.95, 0.92]], "O": [[1.01, 4.21, 9.1], [10.12, 0.31, 6.0], [2.64, 2.97, 0.16], [6.29, 0.18, 9.48], [2.99, 3.13, 4.39], [6.23, 6.97, 0.46], [3.16, 5.52, 1.5], [1.6, 9.51, 1.09], [8.55, 9.79, 9.83], [10.77, 2.22, 10.33], [4.26, 3.28, 2.13], [4.5, 0.81, 5.15], [1.41, 3.78, 2.27], [5.82, 2.97, 4.82], [10.37, 10.82, 0.97], [0.76, 3.81, 5.51], [1.72, 1.3, 5.86], [2.4, 9.05, 9.04], [4.91, 5.23, 6.19], [6.04, 10.01, 3.72], [9.53, 3.87, 8.62], [6.98, 7.86, 9.08], [10.57, 5.52, 1.27], [9.87, 4.65, 3.81], [0.67, 9.92, 3.87], [8.47, 6.62, 2.43], [8.14, 1.28, 0.44], [0.9, 10.59, 7.65], [6.54, 9.88, 0.97], [3.47, 10.94, 7.59], [0.2, 2.14, 7.73], [7.23, 4.21, 7.51], [7.04, 5.63, 4.62], [2.4, 7.32, 3.29], [4.23, 1.81, 9.54], [2.85, 5.91, 7.67], [10.49, 8.48, 5.83], [4.53, 5.46, 3.74], [7.43, 3.98, 2.21], [9.21, 3.52, 5.98], [8.81, 6.92, 10.83], [7.91, 9.81, 7.27], [10.32, 5.9, 6.25], [5.29, 7.65, 5.11], [6.54, 2.8, 9.59], [3.22, 9.4, 5.09], [3.47, 9.84, 2.75], [4.83, 4.53, 8.65], [4.04, 8.98, 0.29], [0.62, 7.27, 8.04], [10.48, 8.12, 1.47], [3.5, 0.53, 0.84], [1.6, 6.79, 10.2], [7.2, 1.12, 2.9], [7.04, 5.25, 9.95], [9.2, 7.71, 8.01], [2.02, 0.6, 9.79], [3.05, 3.42, 6.96], [0.03, 9.0, 10.12], [8.72, 10.17, 4.12], [4.83, 7.68, 2.52], [9.78, 2.58, 1.9], [5.66, 1.79, 7.33], [8.38, 1.73, 7.67], [7.13, 0.72, 5.44]], "Si": [[5.57, 6.1, 5.01], [5.72, 1.65, 5.73], [0.03, 9.43, 0.68], [3.68, 6.52, 2.72], [10.35, 7.38, 6.95], [6.39, 4.23, 8.89], [3.9, 4.78, 7.35], [0.4, 0.86, 6.83], [2.84, 3.81, 1.54], [2.28, 10.58, 8.57], [1.15, 8.12, 9.42], [5.7, 1.54, 8.95], [7.33, 10.92, 3.95], [10.9, 3.1, 9.03], [3.15, 9.97, 1.15], [8.57, 3.3, 7.46], [8.17, 8.88, 8.55], [3.1, 1.52, 10.61], [9.54, 6.79, 1.26], [7.29, 6.82, 10.28], [10.33, 4.52, 5.41], [2.14, 2.98, 5.69]]}}, "density": {"method": "The volume that VASP's r²SCAN+rVV10 gave after the learned potential's quench.", "known_error": "It was 4% from the measured density (root mean square) in 45 oxide glasses and dense films.", "g_per_cm3": 2.52}, "thermal_conductivity": {"method": "Calculated by the harmonic theory of Allen and Feldman, in r²SCAN+rVV10 without spin, by our plane-wave PAW DFT code. That relaxed the cell's atoms again at its volume, to 0.003 eV/Å, and found its force constants by perturbation theory, at 500 eV and Γ. They were interpolated to 4×4×4 wavevectors, with the long-ranged forces of the Born charges. A mode's diffusivity sums its couplings to the others by the heat flux, and we gave that sum's delta function a Gaussian's standard deviation of 1.4 meV, which is four spacings of the lower half of the modes. The modes have Bose–Einstein statistics, and the structure is frozen at every temperature. Anharmonicity, the long free paths of sound waves, any electrons' heat and a film's interfaces are left out.", "known_error": "It usually reads low, and it failed its check on films. For about 55 bulk oxide glasses at room temperature, it gave a median 0.8 of the measured value, and 0.65 to 1.1 for eight in ten. About a quarter of those were measured as diffusivities, which we multiplied by our own heat capacities. For 19 oxide and nitride films the median was 0.8 too, but that range was 0.5 to 1.6, and it predicted the changes between one laboratory's films no better than assuming none. In–Zn and In–Ga–Zn oxides read 0.45 to 0.75, and no oxide of Hf or Zr could be checked. Other temperatures are nearly unchecked, and the cold values can be much lower still, as Si₃N₄'s was at 100 K.", "at_300_k_w_per_m_k": 1.05, "along_x_y_and_z_at_300_k_w_per_m_k": [1.03, 1.21, 0.91], "by_temperature_w_per_m_k": {"100 K": 0.491, "150 K": 0.706, "200 K": 0.858, "250 K": 0.968, "300 K": 1.05, "400 K": 1.16, "500 K": 1.23, "600 K": 1.27}}, "dielectric_response": {"method": "Perturbation theory in r²SCAN+rVV10 by our DFT code, on a shifted 2×2×2 mesh, with the ions' part from the harmonic modes at Γ. One soft mode can dominate that part in a cell.", "known_error": "These weren't themselves checked against measurements. In 356 oxide cells both constants were a median 2% above those of a method in VASP, whose static constant erred by about 25% against measured oxides. That one was 1.6 to 1.8 times too high for five of nine films with much La or Zr, and only 0.4 to 0.6 of the four highest measured constants, those of Nb₂O₅, SrTa₂O₆, LaLuO₃ and a bismuth borate.", "electronic_dielectric_constant": 2.38, "static_dielectric_constant": 5.22, "mean_born_charges_e": {"Al": 2.67, "Li": 1.08, "O": -1.67, "Si": 3.19}}, "run_times": ["r²SCAN+rVV10 relaxation, perturbation theory with a field and Allen–Feldman sums in our DFT code (103 atoms): 341 s on 16 vCPUs (AMD EPYC)."]}